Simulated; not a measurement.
{"formula": "Bi3InTe6", "space_group": "R3m", "property": "Seebeck coefficient against doping and temperature", "of": {"carriers": "electrons"}, "method": {"name": "Boltzmann equation at a constant relaxation time, on HSE06's bands with spin–orbit coupling, as our own script fitted them to its levels and r²SCAN's", "program": "The DFT code and BoltzTraP2 26.3.1", "known_error": "In our tests on five undoped semimetals at 300 K, it had the wrong sign in two, and missed the measured coefficients by 8 to 79 μV/K, while it gave another, Fe₂VAl, a false gap of about 1 eV. In later tests with the DFT code on ScAs and WSi₂, whose bands overlap by over 1 eV, it had the right signs, and missed their small coefficients by up to 7 μV/K. In our tests on 16 doped crystals with gaps under 1 eV in r²SCAN, it missed 66 measured coefficients by 20 μV/K in the median, and nine in ten by under 70. Our checks add no k-points between the lines that a note describes, so a value can occasionally be off by several times what they show, above all where many bands cross near an edge, as in a supercell."}, "notes": ["The undoped values hang on the gap, and the coefficient above all on the assumption that electrons and holes have the same relaxation time.", "Each mass is that of one parabolic band with as many electrons and the same conductivity or Seebeck coefficient. Those are of the electrons alone, and count the undoped crystal's own among them.", "The values without an axis are for grains of all orientations side by side.", "While one sign of carrier conducts, the coefficient depends on how the relaxation time changes with energy, and not on its length. The second set of values has scattering in proportion to the density of states, which in doped crystals missed measurements by more, nearly always falling short, and sometimes had the wrong sign.", "Doping only moves the Fermi level in the static crystal's bands, which is crude at 10²¹ per cm³. Phonon drag and polarons are left out, and whether the crystal can be so doped or so heated isn't calculated.", "The remaining notes are on the crystal's structure and ground state.", "Without spin–orbit coupling, the gap in r²SCAN+rVV10 of a compound of Pb, Bi or Po can be far wider than the real one, as it is in PbTe and Bi₂Te₃.", "With spin–orbit coupling a gap in r²SCAN+rVV10 is usually too narrow, so it needn't be nearer the real one than the gap without."], "caution": "Some of these results are doubtful; see the notes after them.", "values": {"net_doping_per_cm3": [1e+18, 1e+19, 1e+20, 1e+21], "seebeck_coefficient_microvolt_per_K": {"300 K": [-56, -92, -48, null], "600 K": [-43, -80, -97, null], "900 K": [-57, -78, -134, null]}, "seebeck_coefficient_with_scattering_by_density_of_states_microvolt_per_K": {"300 K": [-126, -75, 32, null], "600 K": [-87, -75, 19, null], "900 K": [-67, -62, -3, null]}, "seebeck_coefficient_by_axis_microvolt_per_K": {"a": {"300 K": [-75, -95, -42, null], "600 K": [-58, -89, -89, null], "900 K": [-68, -86, -128, null]}, "c": {"300 K": [null, null, -195, null], "600 K": [133, 75, -218, null], "900 K": [73, 30, -213, null]}}, "conductivity_over_relaxation_time_1e18_per_ohm_m_s": {"300 K": [0.78, 1.7, 8.2, null], "600 K": [2.0, 2.3, 8.2, null], "900 K": [3.4, 3.6, 7.7, null]}, "conductivity_over_relaxation_time_by_axis_1e18_per_ohm_m_s": {"a": {"300 K": [1.1, 2.5, 12, null], "600 K": [2.7, 3.3, 12, null], "900 K": [4.7, 5.0, 11, null]}, "c": {"300 K": [0.23, null, 0.96, null], "600 K": [0.46, 0.38, 1.4, null], "900 K": [0.82, 0.79, 1.6, null]}}, "undoped_seebeck_coefficient_microvolt_per_K": {"300 K": -31, "600 K": -37, "900 K": -54}, "undoped_seebeck_coefficient_with_scattering_by_density_of_states_microvolt_per_K": {"300 K": -119, "600 K": -87, "900 K": -68}, "undoped_seebeck_coefficient_by_axis_microvolt_per_K": {"a": {"300 K": -52, "600 K": -53, "900 K": -66}, "c": {"300 K": 142, "600 K": 137, "900 K": 77}}, "undoped_conductivity_over_relaxation_time_1e18_per_ohm_m_s": {"300 K": 0.74, "600 K": 1.9, "900 K": 3.4}, "undoped_conductivity_over_relaxation_time_by_axis_1e18_per_ohm_m_s": {"a": {"300 K": 0.99, "600 K": 2.7, "900 K": 4.6}, "c": {"300 K": 0.25, "600 K": 0.47, "900 K": 0.83}}, "undoped_carriers_of_each_sign_per_cm3": {"300 K": 2.7e+18, "600 K": 9.5e+18, "900 K": 2.4e+19}, "fermi_level_above_the_conduction_band_bottom_eV": {"300 K": [0.0, 0.06, 0.3, null], "600 K": [0.02, 0.06, 0.26, null], "900 K": [0.05, 0.07, 0.22, null]}, "conductivity_mass_in_electron_masses": {"300 K": [0.16, 0.17, 0.35, null], "600 K": [0.2, 0.21, 0.35, null], "900 K": [0.28, 0.29, 0.38, null]}, "seebeck_mass_in_electron_masses": {"300 K": [0.21, 0.17, 0.35, null], "600 K": [0.18, 0.18, 0.38, null], "900 K": [0.25, 0.26, 0.42, null]}, "highest_power_factor_over_relaxation_time_1e10_W_per_m_K2_s": {"300 K": 5.5, "600 K": 16, "900 K": 26}, "doping_at_that_power_factor_per_cm3": {"300 K": 2e+20, "600 K": 4e+20, "900 K": 4e+20}, "seebeck_coefficient_at_that_power_factor_microvolt_per_K": {"300 K": -57, "600 K": -84, "900 K": -106}, "with_a_coefficient_of_at_least_100_microvolt_per_K": {"highest_power_factor_over_relaxation_time_1e10_W_per_m_K2_s": {"300 K": 1.4, "600 K": 12}, "doping_at_that_power_factor_per_cm3": {"300 K": 8e+18, "600 K": 2e+20}, "seebeck_coefficient_at_that_power_factor_microvolt_per_K": {"300 K": -100, "600 K": -100}}, "gap_of_these_bands_eV": 0.03}, "structure": {"cell": {"a": 4.355, "c": 62.169}, "sites": [["Bi", "3a", 0, 0, 0], ["Bi", "3a", 0, 0, 0.1032], ["Bi", "3a", 0, 0, 0.5028], ["In", "3a", 0, 0, 0.6027], ["Te", "3a", 0, 0, 0.1972], ["Te", "3a", 0, 0, 0.3001], ["Te", "3a", 0, 0, 0.4086], ["Te", "3a", 0, 0, 0.6944], ["Te", "3a", 0, 0, 0.8028], ["Te", "3a", 0, 0, 0.9127]], "relaxed_in": "r²SCAN+rVV10", "starting_structure": "a calculated one, made by putting other elements into a structure from the Materials Project or the Crystallography Open Database and relaxing it with the learned potential PET-OMat"}, "ground_state": {"method": "r²SCAN+rVV10", "program": "dft", "energy_above_hull_meV_per_atom": 11, "magnetic_order": "none"}, "notes_on_the_results": {"notes": ["The bands are r²SCAN's, corrected by a fit to HSE06's own levels at 34 k-points. Near the edges the fit misses a point that is left out of it by about 7 meV, on average.", "The bands have a gap of 0.03 eV, against a gap of 0.03 eV in r²SCAN with spin–orbit coupling. A narrow gap or an overlap can change much with the method, and these results with it. HSE06 was made self-consistent on a thin k-mesh, which can widen a narrow gap by about 0.05 eV.", "The sums count the calculated bands' states within 1.2 eV of the band edges, with BoltzTraP2's limit on the Fermi function's argument (fd._FD_XMAX) set to 60. For the second set, our script finds the mean squared velocity at each energy in bins of 0.005 meV, on up to eight randomly shifted k-meshes.", "BoltzTraP2 interpolated the bands from 974 k-points that symmetry leaves distinct, and misses further points near the edges by about 3 meV. The crystal's lattice planes lie up to 20.7 Å apart, so each k-point near a band edge was put on a line of 16 across the zone, at right angles to those planes. As a check, the sums were repeated with lines of half as many, and with a Fourier series that is smoother from one line to the next, and on a coarser mesh of the interpolated bands, each time with other random shifts. That changes the given tables of Seebeck coefficients and conductivities by 5% or less, with a coefficient's size taken as at least 86 μV/K and at most 500. Any that it changes by over 5%, or doesn't give, is null, as is an axis's coefficient wherever its conductivity is. So is any mass or power factor that rests on one, or itself changes by over 10%, or whose best doping isn't settled.", "The undoped crystal's own electrons and holes change the coefficient by 10 μV/K or more up to 10¹⁹ per cm³ at 300 K, up to 10¹⁹ at 600 K and up to 10²⁰ at 900 K, and the second set's often at heavier doping and lower temperature too. Those values hang on the gap, and on giving electrons and holes the same relaxation time.", "A Seebeck coefficient is also null where the Fermi level would lie over 0.5 eV beyond the gap, which wasn't calculated.", "The highest power factor is sought among the dopings of 10¹⁷ to 10²¹ per cm³ that give the coefficient the carriers' own sign, and leave the Fermi level within 0.5 eV of the gap. At 300 and 600 K its coefficient is under 100 μV/K in size, so the carriers' own conduction of heat would leave a poor thermoelectric."]}, "run_times": {"this_property": ["r²SCAN single point, 2 runs (10 atoms): 8 s (49 k-points) and 16 s (169 k-points) on 4 vCPUs (Intel Xeon).", "r²SCAN single point with band energies (10 atoms, 100 k-points, bands at 59 k-points): 15 s on 16 vCPUs (AMD EPYC).", "r²SCAN single point with band energies (10 atoms, 100 k-points, bands at 26 k-points): 17 s on 4 vCPUs (Intel Xeon).", "r²SCAN+SOC single point with band energies, 15 runs (10 atoms, 64 k-points): from 28 s (bands at 21 k-points) to 4.0 min (bands at 93 k-points) on 16 vCPUs, summing to 26 min.", "Gaussian-process model of a hybrid's correction to the bands, 3 runs: 2 s each on 4 vCPUs (AMD EPYC), summing to 6 s.", "HSE06+SOC single point with band energies, 3 runs (10 atoms, 16 k-points, light settings): from 2.8 min (bands at 9 k-points) to 4.3 min (bands at 12 k-points) on 32 vCPUs (AMD EPYC), summing to 10 min.", "BoltzTraP2, band interpolation and Boltzmann transport, 4 runs (10 atoms, 20 bands): from 43 s (494 irreducible k-points) to 79 s (974 irreducible k-points) on 4 vCPUs (AMD EPYC), summing to 3.9 min.", "Together these used 13 vCPU-hours."]}}